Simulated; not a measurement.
{"formula": "RhAuIn2", "space_group": "P4/mmm", "property": "plasma frequency and Fermi velocity", "method": {"name": "r²SCAN", "program": "The DFT code and BoltzTraP2 26.3.1", "known_error": "In our tests on 28 metals, its plasma frequencies missed the measured ones by 13% in the median and were mostly too high, most of all in the magnets Fe and FeSn, at 1.7 and 2.6 times the measured."}, "notes": ["BoltzTraP2 interpolated the bands from 252 irreducible k-points. The sums over the Fermi surface are at 300 K, without spin–orbit coupling. The plasma frequency is Drude's, unscreened. All electrons are taken to have one mean free path λ, which isn't calculated. Correlations that make electrons heavier are left out."], "structure": {"cell": {"a": 3.188, "c": 7.122}, "sites": [["Rh", "1a", 0, 0, 0], ["Au", "1b", 0, 0, 0.5], ["In", "2h", 0.5, 0.5, 0.2296]], "relaxed_in": "r²SCAN", "starting_structure": "a calculated one from the Alexandria database"}, "values": {"plasma_frequency_eV": 6.37, "rms_fermi_velocity_1e5_m_per_s": 7.72, "resistivity_times_mean_free_path_1e-16_ohm_m2": 10.6, "lowest_plasma_frequency_eV": 6.09, "highest_plasma_frequency_eV": 6.91, "resistivity_times_mean_free_path_along_best_axis_1e-16_ohm_m2": 8.8, "resistivity_times_mean_free_path_along_worst_axis_1e-16_ohm_m2": 11.8}, "ground_state": {"method": "r²SCAN", "program": "dft", "energy_above_hull_meV_per_atom": 104, "magnetic_order": "none"}, "notes_on_the_results": {"notes": ["The plasma frequency is 6.09 eV in the ab plane and 6.91 along c, with a root mean square of 6.37. On their own k-mesh, these sums have 0.47 states per eV and atom at the Fermi level.", "The resistivity times λ is 11.8 × 10⁻¹⁶ Ω m² in the ab plane and 8.80 along c, with a harmonic mean of 10.6."]}, "run_times": {"this_property": ["r²SCAN single point with band energies, 3 runs (4 atoms, 576 k-points): from 13 s (bands at 105 k-points) to 24 s (bands at 320 k-points) on 4 vCPUs (Intel Xeon), summing to 55 s.", "BoltzTraP2, band interpolation and Boltzmann transport, 2 runs (4 atoms, 3 bands): 7 s (105 irreducible k-points) and 7 s (252 irreducible k-points) on 4 vCPUs (AMD EPYC).", "Together these used 4.6 vCPU-minutes."]}}